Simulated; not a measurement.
{"formula": "La6CoIn2", "space_group": "C2/m", "property": "orbital make-up of the electronic states", "method": {"name": "r²SCAN, with Löwdin's projections of the states", "program": "our DFT code", "known_error": "In our tests on 61 crystals, our DFT code and VASP agreed within 0.05 eV on a centre and 1 point on a share nine times in ten, but another choice of orbitals often changes a share by 10 to 60% of itself, and typically moves a centre by 0.1 eV, or by 0.3 for an early metal's d and 0.7 for a metal's p."}, "notes": ["Our DFT code projects the states on free atoms' orbitals, made orthogonal by Löwdin's method, and our own script averages over energy, so counts and shares are approximate.", "A shell's centre is the mean energy of the middle 80% of its filled states, over all its element's atoms, and its marks are the means around their 10% and 90% points. Its count includes its share of the bonds, so a formally empty shell has one too.", "Energies are from the Fermi level, and states are counted down to −12 eV, or −17 for La 5d, In 5s and In 5p. A shell may have gaps between its marks, so its centre is a mean and needn't be a level. Weight in a distant band can pull a mark far out, and the centre too.", "Densities of states are of both spins, and are converged to about 5%, except beside narrow peaks and in dips. Those at the Fermi level are averaged over about 0.1 eV, so beside a steep edge they take in its tail.", "The rest of the states lies in shells that aren't named, such as most elements' outer s, or in no orbital, as between the atoms. Most metals' empty p shells aren't projected on, so their neighbours' counts and shares take in part of that weight.", "The d shell of La is wide enough to take in part of the neighbours' states, so its weight in the filled states and at the Fermi level can be too high.", "The f shell of La is empty in the free atom, so its count is mixed in from other states, and its weight in the filled states and at the Fermi level depends much on the projection.", "These states are calculated without spin–orbit coupling, which would split In 5p.", "The remaining notes are on the crystal's structure and ground state.", "r²SCAN puts the magnetic metals Cr, Fe and Co too low in energy beside many of their compounds, so one that has been made can seem unstable, most of all where that element is among its competing phases."], "values": {"filled_shells": {"La 5d": {"electrons_per_atom": 2.2, "centre_eV": -1.37, "lower_mark_eV": -3.5, "upper_mark_eV": -0.2}, "La 4f": {"electrons_per_atom": 0.2, "centre_eV": -1.22, "lower_mark_eV": -2.7, "upper_mark_eV": -0.1}, "Co 3d": {"electrons_per_atom": 7.8, "centre_eV": -2.44, "lower_mark_eV": -2.8, "upper_mark_eV": -1.8}, "In 5s": {"electrons_per_atom": 1.2, "centre_eV": -4.94, "lower_mark_eV": -5.3, "upper_mark_eV": -4.3}, "In 5p": {"electrons_per_atom": 2.3, "centre_eV": -0.96, "lower_mark_eV": -1.9, "upper_mark_eV": -0.2}}, "states_at_the_fermi_level_per_eV_per_atom": 0.92, "mean_states_per_eV_per_atom_in_ranges_from_the_fermi_level": {"−1.5 to 0 eV": 1.06, "−0.3 to 0 eV": 1.05, "0 to 0.3 eV": 0.75, "0 to 1.5 eV": 1.26}, "shares_at_the_fermi_level_percent": {"La 5d": 66, "In 5p": 16, "La 4f": 7, "Co 3d": 3, "the rest": 8}, "states_at_the_fermi_level_per_eV_per_atom_of_its_element": {"La 5d": 0.91, "La 4f": 0.1, "Co 3d": 0.25, "In 5s": 0.008, "In 5p": 0.64}}, "structure": {"cell": {"a": 12.743, "b": 7.432, "c": 7.43, "beta": 125.54}, "sites": [["La", "4i", 0.24, 0, 0.2296], ["La", "8j", 0.0056, 0.2574, 0.2628], ["Co", "2a", 0, 0, 0], ["In", "4i", 0.2499, 0, 0.7489]], "relaxed_in": "r²SCAN", "starting_structure": "a calculated one from the Alexandria database"}, "ground_state": {"method": "r²SCAN", "program": "our DFT code", "energy_above_hull_meV_per_atom": 15, "magnetic_order": "none"}, "notes_on_the_results": {"notes": ["Within 1.5 eV of the Fermi level the density of states, per eV and atom and averaged over about 0.1 eV, is highest (1.75) at +1.05 eV. Within 1.5 eV of the Fermi level it is lowest (0.67) at +0.25 eV."]}, "run_times": {"this_property": ["Our DFT code, r²SCAN single point with density of states (9 atoms, 7×7×7 k-mesh, 13×13×13 k-mesh for the density of states): 93 s on 16 vCPUs (AMD EPYC)."]}}